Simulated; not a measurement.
{"formula": "Ni4In", "space_group": "I4/m", "property": "orbital make-up of the electronic states", "method": {"name": "r²SCAN, with Löwdin's projections of the states", "program": "our DFT code", "known_error": "In our tests on 61 crystals, our DFT code and VASP agreed within 0.05 eV on a centre and 1 point on a share nine times in ten, but another choice of orbitals often changes a share by 10 to 60% of itself, and typically moves a centre by 0.1 eV, or by 0.3 for an early metal's d and 0.7 for a metal's p."}, "notes": ["Our DFT code projects the states on free atoms' orbitals, made orthogonal by Löwdin's method, and our own script averages over energy, so counts and shares are approximate.", "A shell's centre is the mean energy of the middle 80% of its filled states, over all its element's atoms, and its marks are the means around their 10% and 90% points. Its count includes its share of the bonds, so a formally empty shell has one too.", "Energies are from the Fermi level, and states are counted down to −12 eV, or −17 for In 5s and In 5p. A shell may have gaps between its marks, so its centre is a mean and needn't be a level. Weight in a distant band can pull a mark far out, and the centre too.", "Densities of states are of both spins, and are converged to about 5%, except beside narrow peaks and in dips. Those at the Fermi level are averaged over about 0.1 eV, so beside a steep edge they take in its tail.", "The rest of the states lies in shells that aren't named, such as most elements' outer s, or in no orbital, as between the atoms. Most metals' empty p shells aren't projected on, so their neighbours' counts and shares take in part of that weight.", "These states are calculated without spin–orbit coupling, which would split In 5p."], "caution": "The crystal's structure or ground state is in some doubt; see the notes after the results.", "structure": {"cell": {"a": 5.774, "c": 3.678}, "sites": [["Ni", "8h", 0.1868, 0.4113, 0], ["In", "2a", 0, 0, 0]], "relaxed_in": "r²SCAN", "starting_structure": "a calculated one from the Alexandria database"}, "values": {"filled_shells": {"Ni 3d": {"electrons_per_atom": 8.9, "centre_eV": -1.86, "lower_mark_eV": -3.5, "upper_mark_eV": -0.6}, "In 5s": {"electrons_per_atom": 1.3, "centre_eV": -6.94, "lower_mark_eV": -9.1, "upper_mark_eV": -3.3}, "In 5p": {"electrons_per_atom": 2.6, "centre_eV": -3.93, "lower_mark_eV": -6.8, "upper_mark_eV": -1.4}}, "states_at_the_fermi_level_per_eV_per_atom": 1.0, "mean_states_per_eV_per_atom_in_ranges_from_the_fermi_level": {"−1.5 to 0 eV": 2.06, "−0.3 to 0 eV": 1.2, "0 to 0.3 eV": 0.84, "0 to 1.5 eV": 0.51}, "shares_at_the_fermi_level_percent": {"Ni 3d": 89, "In 5p": 5, "In 5s": 1, "the rest": 5}, "states_at_the_fermi_level_per_eV_per_atom_of_its_element": {"Ni 3d": 1.11, "In 5s": 0.056, "In 5p": 0.23}}, "ground_state": {"method": "r²SCAN", "program": "our DFT code", "energy_above_hull_meV_per_atom": 86, "magnetic_order": "ferromagnetic"}, "notes_on_the_results": {"notes": ["Within 1.5 eV of the Fermi level the density of states, per eV and atom and averaged over about 0.1 eV, is highest (2.92) at −0.80 eV. It stays above half of that from −2.88 to −0.53 eV, which reaches beyond those 1.5 eV. Within 1.5 eV of the Fermi level it is lowest (0.33) at the upper end of that range.", "The remaining notes are on the crystal's structure and ground state.", "DFT often gives a metal weak moments that the real one lacks, so this one's may not be real."]}, "run_times": {"this_property": ["Our DFT code, r²SCAN single point with density of states (5 atoms, 11×11×11 k-mesh, 21×21×21 k-mesh for the density of states, spin-polarised): 46 s on 16 vCPUs (AMD EPYC)."]}}